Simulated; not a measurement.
{"formula": "Sr2NbVO6", "space_group": "I4/m", "property": "dielectric response", "method": {"name": "r²SCAN+U (U = 1 eV on V) finite displacements for the vibrations and the Born charges, by forces and Berry phases, and HSE06 perturbation theory for the electronic permittivity, at 0 K, in its magnetic order and averaged over that order's domains", "program": "dft", "known_error": "In our tests of this method on magnetic insulators in which HSE06 gave a value, most of them with a U, the electronic permittivity was typically 5% from the measured one (12 crystals, whose mean errors reached 10%), and the static one typically 7% (15, many measured at room temperature, whose mean errors reached 21%)."}, "notes": ["Perturbation theory here doesn't take r²SCAN with spin, so the electronic permittivity is HSE06's, on the same structure.", "The indices and the reflectance, at normal incidence, hold well below the gap and above the vibrations, and the polarisability is by Clausius and Mossotti's relation. A single permittivity is a mean over directions, and the single index and the reflectance follow from the mean electronic permittivity. The principal indices are listed lowest first, and the birefringence is their spread.", "Tensors have x along a and y in the plane of a and b, and a Born tensor is that of the atom at its site's listed position, with a row for each direction of the field. An element's sites are numbered in the structure's order.", "The listed frequencies are harmonic, at Γ and transverse, with each degenerate set given once. Stability away from Γ wasn't calculated.", "The remaining notes are on the crystal's structure and ground state.", "In our tests on oxides, the gap in r²SCAN with a U missed measured ones by 0.5 eV on average, and was about as often too wide as too narrow.", "r²SCAN+U can choose the wrong magnetic order, or give one to a crystal that really has none.", "With a U, an order of the d orbitals can distort a crystal far more than it really does."], "caution": "Some of these results are doubtful; see the notes after them.", "values": {"static_permittivity": 29.3, "electronic_permittivity": 4.89, "ionic_permittivity": 24.4, "refractive_index": 2.21, "principal_refractive_indices": [2.203, 2.216, 2.216], "birefringence": 0.013, "reflectance_below_the_gap": 0.142, "electronic_polarisability_Å3_per_formula_unit": 16.8, "static_permittivity_tensor": [[34.8, 0, 0], [0, 34.8, 0], [0, 0, 18.1]], "electronic_permittivity_tensor": [[4.91, 0, 0], [0, 4.91, 0], [0, 0, 4.86]], "born_charges_e": [{"site": "Sr", "mean": 2.54, "tensor": [[2.5, 0.02, 0], [-0.02, 2.5, 0], [0, 0, 2.62]]}, {"site": "Nb", "mean": 7.58, "tensor": [[7.7, 0.42, 0], [-0.42, 7.7, 0], [0, 0, 7.33]]}, {"site": "V", "mean": 4.12, "tensor": [[4.72, -0.28, 0], [0.28, 4.72, 0], [0, 0, 2.93]]}, {"site": "O1", "mean": -2.64, "tensor": [[-1.75, -0.01, 0], [0.01, -1.75, 0], [0, 0, -4.41]]}, {"site": "O2", "mean": -2.88, "tensor": [[-3.32, -1.62, 0], [-1.54, -3.65, 0], [0, 0, -1.67]]}], "infrared_active_frequencies_cm-1": [138, 166, 229, 298, 336, 364, 372, 555, 564], "permittivity_that_each_adds": [6.76, 1.56, 7.34, 3.96, 0.99, 1.2, 0.34, 1.55, 0.69], "other_optical_frequencies_cm-1": [61, 138, 143, 171, 309, 423, 434, 565, 614, 805], "highest_polar_longitudinal_frequency_cm-1": 780}, "structure": {"cell": {"a": 5.546, "c": 8.082}, "sites": [["Sr", "4d", 0, 0.5, 0.25], ["Nb", "2a", 0, 0, 0], ["V", "2b", 0, 0, 0.5], ["O", "4e", 0, 0, 0.2454], ["O", "8h", 0.2149, 0.2863, 0]], "relaxed_in": "r²SCAN+U (U = 1 eV on V)", "starting_structure": "a calculated one from the Alexandria database"}, "ground_state": {"method": "r²SCAN+U", "program": "dft", "energy_above_hull_meV_per_atom": 0, "magnetic_order": "antiferromagnetic"}, "notes_on_the_results": {"notes": ["Of the 24.4 that the ions add to the mean permittivity, 7.34 comes from the vibration at 229 cm⁻¹ (kinetic energy 75% O, 12% V and 12% Nb), 6.76 from that at 138 cm⁻¹ (57% Sr, 26% O and 11% Nb) and 3.96 from that at 298 cm⁻¹ (73% O and 20% Nb). The polar vibrations' mean frequency, weighted by what each adds and taken over inverse squares, is 197 cm⁻¹.", "The lowest optical vibration's kinetic energy is 92% O, and the highest one's 100% O.", "Where the gap without exact exchange is narrow or closed, as it is here, HSE06's electronic permittivity can be far off.", "Whether it has a gap depends on its magnetic state, since it is a metal in at least one other that was tried.", "The structure's symmetry forbids piezoelectricity.", "For comparison, the crystal was relaxed again and calculated wholly in PBEsol, with a U of 2.4 eV on V. Its volume there is 1.6% smaller. Its gap on the k-mesh is then 0.45 eV. That gives a mean electronic permittivity of 6.34 and a static one of 29.8, with the lowest vibration at 58 cm⁻¹. That relaxation, and any run in PBEsol with phonons or Berry phases, count in this record's times, but not in its values.", "The remaining notes are on the crystal's structure and ground state.", "The crystal's relaxation began in space group C2/m with 10 atoms in the primitive cell, and ended within 0.03 Å of the higher symmetry of space group I4/m.", "Against the structure on which the magnetic orders were first compared, the lowest one's relaxation strains the crystal by up to 1.7% and shifts atoms by up to 0.21 Å."]}, "run_times": {"this_property": ["r²SCAN+U finite-difference Γ-point phonons with their ground state (20 atoms, 150 k-points, spin-polarised): 98 min on 16 vCPUs (Intel Xeon).", "r²SCAN+U single point with Berry-phase polarisation, 31 runs (20 atoms, 245 k-points, spin-polarised): 43 s to 3.4 min each on 16 vCPUs, summing to 64 min.", "HSE06 single point (20 atoms, 36 k-points, spin-polarised): 40 min on 16 vCPUs (AMD EPYC).", "HSE06 DFPT permittivity and Born charges with their ground state (20 atoms, 36 k-points, further k-points of its own for the field's response, spin-polarised): 18 min on 32 vCPUs (Intel Xeon).", "PBEsol+U single point, 4 runs (20 atoms, spin-polarised): from 9 s (24 k-points, light settings) to 18 s (36 k-points) on 4 vCPUs (AMD EPYC), summing to 52 s.", "PBEsol+U single point (20 atoms, 192 k-points, spin-polarised): 30 s on 16 vCPUs (AMD EPYC).", "PBEsol+U search for the lowest filling of the orbitals, 2 runs (20 atoms, 12 k-points, spin-polarised, light settings): 7 to 50 s each on 4 vCPUs (AMD EPYC).", "PBEsol+U relaxation, 2 runs (20 atoms, spin-polarised): 23 s (150 k-points, 2 steps) and 37 s (72 k-points, 11 steps) on 16 vCPUs (AMD EPYC).", "PBEsol+U single point with band energies, 2 runs (20 atoms, 150 k-points, spin-polarised): 26 s (bands at 275 k-points) and 28 s (bands at 74 k-points) on 16 vCPUs (AMD EPYC).", "PBEsol+U DFPT Γ-point phonons, permittivity and Born charges with their ground state (20 atoms, 150 k-points, 600-point k-mesh for the field's response in a reduced basis, spin-polarised): 19 min on 32 vCPUs (AMD EPYC).", "Together these used 75 vCPU-hours."]}}